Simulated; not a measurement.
{"formula": "Ag2In2TeSe3", "space_group": "C2", "property": "spontaneous polarisation and its reversal", "method": {"name": "r²SCAN+rVV10, with a search for a non-polar structure from which the Berry phase could be followed, at 0 K", "program": "The DFT code, with our own scripts for that search", "known_error": "The error of these figures isn't known, since our tests against measurement counted no such run."}, "notes": ["Of six far references that were found, DFT was given only the one that a learned potential, PET-OMat, chose after relaxing each itself. No value here is the potential's.", "The search can miss a real ferroelectric, as in our tests it did NaNO₂, which reverses by turning its groups.", "The values leave out spin–orbit coupling.", "The remaining notes are on the crystal's structure and ground state.", "r²SCAN+rVV10 puts Cu's and Ag's filled d levels too high, so such a compound's gap is typically 0.6 to 1.1 eV too narrow, and can close."], "caution": "Some of these results are doubtful; see the notes after them.", "structure": {"cell": {"a": 13.485, "b": 6.165, "c": 6.248, "beta": 116.81}, "sites": [["Ag", "4c", 0.1331, 0, 0.8679], ["In", "4c", 0.1272, 0.5196, 0.3848], ["Te", "2a", 0, 0.2526, 0], ["Se", "2b", 0, 0.7603, 0.5], ["Se", "4c", 0.2507, 0.2659, 0.7412]], "relaxed_in": "r²SCAN+rVV10", "starting_structure": "a calculated one from the Open Quantum Materials Database"}, "values": {"spontaneous_polarisation_μC_per_cm2": null, "switching_barrier_upper_bound_meV_per_atom": null, "polar_well_depth_upper_bound_meV_per_atom": null, "ideal_switching_field_upper_bound_MV_per_cm": null}, "ground_state": {"method": "r²SCAN+rVV10", "program": "dft", "energy_above_hull_meV_per_atom": 8, "magnetic_order": "none"}, "notes_on_the_results": {"notes": ["This run failed a check, so its figures are only in these notes, as calculated, and aren't given as values. The non-polar structure that was found is so distant that, without a firm path to it, it says little of the polar well.", "No polarisation or barrier is given. The reference is a non-polar structure halfway to the reversed crystal, but it has no gap, or one under 0.15 eV, in r²SCAN+rVV10 (whose gaps are usually too narrow). Each atom is taken straight to a nearby place of its kind in the reversed copy, so routes on which a group turns far, and most on which layers slide, aren't tried.", "Relaxed with its symmetry held, the reference has space group P-1, and came out 240 meV per atom above the crystal.", "With its own axes and origin, it has a = 5.978 Å, b = 6.167 Å, c = 6.878 Å, alpha = 63.39°, beta = 77.98° and gamma = 61.23°, with Ag at 2i (0.4865, 0.1365, 0.1333), In at 2i (0.0352, 0.7521, 0.5226), Te at 1a (0, 0, 0), Se at 1c (0, 0.5, 0) and Se at 2i (0.3791, 0.3078, 0.4873).", "The search found only far references, which take a large shear, or a shift of over 1.2 Å for some atom or 0.56 Å as a root mean square. A real crystal may well not switch by so long a route."]}, "run_times": {"this_property": ["The learned potential PET-OMat, screening of polarisation-switching paths (8 atoms, 6 paths): 19 s on 4 vCPUs (Intel Xeon).", "r²SCAN+rVV10 relaxation, 2 runs (8 atoms): 25 s (100 k-points, 16 steps) and 38 s (210 k-points, 10 steps) on 16 vCPUs (AMD EPYC).", "r²SCAN+rVV10 single point (8 atoms, 504 k-points): 20 s on 16 vCPUs (AMD EPYC).", "Together these used 23 vCPU-minutes."]}}